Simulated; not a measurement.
{"formula": "Co5Ru", "space_group": "Amm2", "property": "relaxed structure and formation energy", "method": {"name": "r²SCAN", "program": "dft", "known_error": "On magnetic metals in our tests, it missed measured formation enthalpies by 0.08 eV per atom and volumes by 2% on average. Its competing phases and elements may have used any of our builds. Put on one zero, their energies agreed within 0.13 meV per atom in nine of ten, but about one magnetic run in fifty ended in another state."}, "notes": ["A learned potential took the relaxation's first steps, and DFT finished it. No distortion of lower symmetry was looked for, except any that an order of spins or orbitals brings, so the crystal may be unstable against one.", "The hull is built from a list of measured and predicted phases of these elements, in the same method. Most of those were relaxed by a learned potential and then loosely by DFT, which in a few left the potential's cell as it was.", "In our tests the cohesive energies of 22 transition metals missed by 0.4 eV per atom on average, and a compound carries its elements' errors in proportion.", "The states at the Fermi level are averaged over about 0.1 eV.", "A label such as Co1 counts that element's sites, in the structure's order.", "The formation energy is relative to ferromagnetic fcc Co (lower in r²SCAN than its usual form) and hcp Ru.", "Our list of phases has no other structure of this formula, so none was compared.", "r²SCAN puts the magnetic metals Cr, Fe and Co too low in energy beside many of their compounds, so one that has been made can seem unstable, most of all where that element is among its competing phases. In our tests, the formation energies of CoSb, Co₂P, Zr₂Co, HfCo₂, FeGe, FeSi and Cr₃Si lay about 0.1 to 0.2 eV per atom above measured ones, but those of Pt's alloys with Cr or Fe (CrPt₃, FePt, FePt₃ and Fe₃Pt) lay about as far below.", "r²SCAN can give a metal moments that are too large, or that the real one lacks, and can choose the wrong order."], "values": {"formation_energy_eV_per_atom": 0.125, "energy_above_hull_meV_per_atom": 125, "cohesive_energy_eV_per_atom": 4.86, "band_gap_eV": 0.0, "states_at_fermi_level_per_eV_per_atom": 0.8, "unenhanced_sommerfeld_coefficient_mJ_per_K2_per_mol_of_atoms": 1.88, "density_g_per_cm3": 9.72, "volume_Å3_per_atom": 11.26, "magnetic_order": "ferromagnetic", "kind_of_order_is_decided_in_this_method": true, "net_moment_μB_per_formula_unit": 9.38, "dimensions_of_bonding": 3, "is_polar": true, "nearest_neighbours_Å": {"Co–Co": 2.41, "Co–Ru": 2.52}, "neighbours": {"Co1": "8 Co at 2.46 to 2.60 Å and 4 Ru at 2.52 Å [anticuboctahedron]", "Co2": "10 Co at 2.49 to 2.60 Å and 2 Ru at 2.56 Å [anticuboctahedron]", "Co3": "12 Co at 2.46 to 2.52 Å [anticuboctahedron]", "Co4": "10 Co at 2.41 to 2.55 Å and 2 Ru at 2.58 Å [anticuboctahedron]", "Co5": "10 Co (2 at 2.41, 6 at 2.51 and 2 at 2.52 Å) and 2 Ru at 2.57 Å [anticuboctahedron]", "Ru": "10 Co at 2.52 to 2.58 Å and 2 Ru at 2.52 Å [anticuboctahedron]"}, "lowest_mixture_of_other_formulas": [{"formula": "Co", "share_of_atoms": 0.833}, {"formula": "Ru", "share_of_atoms": 0.167}], "energy_above_that_mixture_meV_per_atom": 125}, "structure": {"cell": {"a": 4.102, "b": 2.52, "c": 13.073}, "sites": [["Co", "2a", 0, 0, 0], ["Co", "2a", 0, 0, 0.3261], ["Co", "2a", 0, 0, 0.6616], ["Co", "2b", 0.5, 0, 0.1156], ["Co", "2b", 0.5, 0, 0.7723], ["Ru", "2b", 0.5, 0, 0.4436]], "relaxed_in": "r²SCAN", "before_relaxation": {"source": "a calculated one from the Alexandria database", "space_group": "Amm2", "cell": {"a": 4.064, "b": 2.549, "c": 13.199}, "sites": [["Co", "2a", 0, 0, 0], ["Co", "2a", 0, 0, 0.3265], ["Co", "2a", 0, 0, 0.6631], ["Co", "2b", 0.5, 0, 0.1125], ["Co", "2b", 0.5, 0, 0.7714], ["Ru", "2b", 0.5, 0, 0.4416]]}}, "run_times": {"relaxation_and_ground_state": ["The learned potential PET-OMat, first guess at the structure, which DFT may not use (6 atoms): 8 s on 4 vCPUs (AMD EPYC).", "r²SCAN single point, 22 runs: from 19 s (6 atoms, 162 k-points, spin-polarised) to 98 s (6 atoms, 864 k-points, spin-polarised, light settings) on 4 vCPUs (Intel Xeon), summing to 19 min.", "r²SCAN single point, 25 runs (12 atoms, spin-polarised): from 9 s to 75 s (both of those: 432 k-points, light settings) on 16 vCPUs, summing to 8.8 min.", "r²SCAN relaxation, 5 runs (spin-polarised, 6 steps): from 13 s (6 atoms, 560 k-points) to 33 s (12 atoms, 280 k-points) on 16 vCPUs, summing to 2.0 min.", "r²SCAN single point with band energies (6 atoms, 1,280 k-points, bands at 518 k-points, spin-polarised): 36 s on 16 vCPUs (Intel Xeon).", "Together these used 4.3 vCPU-hours."]}}